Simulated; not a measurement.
{"formula": "YCo9Si2", "space_group": "I4_1/amd", "property": "vacancy", "of": {"defect": "Si vacancy", "charge": 0}, "method": {"name": "r²SCAN supercell, relaxed in a fixed cell", "program": "dft", "known_error": "In 25 pure metals the vacancy's energy was 0.3 eV from the measured one on average and up to 1.1 eV off; no alloy or metallic compound was checked, and of magnetic compounds only two oxides, whose O vacancies were 0.3 and 0.9 eV too high."}, "notes": ["It is in a ferromagnetic supercell of 72 atoms that repeats every 9.5 Å.", "In the compound the chemical potential of Si is at most its element's, and wherever it is lower, the vacancy costs less by as much.", "The remaining notes are on the crystal's structure and ground state.", "r²SCAN puts the magnetic metals Cr, Fe and Co too low in energy beside many of their compounds, so one that has been made can seem unstable, most of all where that element is among its competing phases.", "r²SCAN can give a metal moments that are too large, or that the real one lacks, and can choose the wrong order."], "structure": {"origin_choice": 2, "cell": {"a": 9.53, "c": 6.457}, "sites": [["Y", "4a", 0, 0.75, 0.125], ["Co", "4b", 0, 0.25, 0.375], ["Co", "32i", 0.1217, 0.0419, 0.1905], ["Si", "8d", 0, 0, 0.5]], "relaxed_in": "r²SCAN", "starting_structure": "a calculated one from the Materials Project"}, "values": {"formation_energy_with_its_atom_put_in_its_element_eV": 2.47, "the_same_with_no_atom_moved_eV": 3.18, "element_as": "Si (space group Fd-3m)", "change_of_net_moment_muB": 3.4}, "ground_state": {"method": "r²SCAN", "program": "dft", "energy_above_hull_meV_per_atom": 96, "magnetic_order": "ferromagnetic"}, "notes_on_the_results": {"notes": ["Relaxing moves the nearest atoms: 10 Co by 0.02 to 0.21 Å inwards. The distances that shorten by 0.4 Å or more, to under 3.6 Å, are 2 Co–Co from 3.97 to 3.56 Å.", "A learned potential (PET-OMat) gave DFT its first guess, and found no other low minimum by pushing the atoms around this vacancy."]}, "run_times": {"this_property": ["The learned potential PET-OMat, relaxations of a supercell with a vacancy (71 atoms, 1 defect position): 30 s on 16 vCPUs (AMD EPYC).", "r²SCAN relaxation in a fixed cell, 2 runs (16 k-points, spin-polarised, 5 steps): 2.4 min (72 atoms) and 3.7 min (71 atoms) on 16 vCPUs (Intel Xeon).", "r²SCAN single point, 3 runs (spin-polarised): from 88 s (71 atoms, 16 k-points) to 10 min (71 atoms, 200 k-points) on 16 vCPUs, summing to 15 min.", "r²SCAN single point (24 atoms, 48 k-points, spin-polarised): 58 s on 4 vCPUs (Intel Xeon).", "Together these used 5.9 vCPU-hours.", "Its runs, timed or not, include those on the perfect crystal, but not any shared ones behind its element's energy."]}}